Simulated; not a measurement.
{"formula": "Li4MgRh3O8", "space_group": "R-3m", "property": "plasma frequency and Fermi velocity", "method": {"name": "r²SCAN", "program": "The DFT code and BoltzTraP2 26.3.1", "known_error": "In our tests on 28 metals, its plasma frequencies missed the measured ones by 13% in the median and were mostly too high, most of all in the magnets Fe and FeSn, at 1.7 and 2.6 times the measured."}, "notes": ["BoltzTraP2 interpolated the bands from 1513 irreducible k-points. The sums over the Fermi surface are at 300 K, without spin–orbit coupling. The plasma frequency is Drude's, unscreened. All electrons are taken to have one mean free path λ, which isn't calculated. Correlations that make electrons heavier are left out.", "These are the figures of the magnetic order that is given, and can change much with that order.", "The remaining notes are on the crystal's structure and ground state.", "Without a U, r²SCAN can turn an insulating oxide or halide with moments into a metal.", "r²SCAN can give a metal moments that are too large, or that the real one lacks, and can choose the wrong order."], "caution": "Some of these results are doubtful; see the notes after them.", "structure": {"cell": {"a": 5.991, "c": 14.259}, "sites": [["Li", "3a", 0, 0, 0], ["Li", "9e", 0.5, 0, 0], ["Mg", "3b", 0, 0, 0.5], ["Rh", "9d", 0.5, 0, 0.5], ["O", "6c", 0, 0, 0.2437], ["O", "18h", 0.1639, 0.8361, 0.0896]], "relaxed_in": "r²SCAN", "starting_structure": "a calculated one from the Alexandria database"}, "values": {"plasma_frequency_eV": 0.4, "rms_fermi_velocity_1e5_m_per_s": 1.19, "resistivity_times_mean_free_path_1e-16_ohm_m2": 414, "lowest_plasma_frequency_eV": 0.03, "highest_plasma_frequency_eV": 0.49, "resistivity_times_mean_free_path_along_best_axis_1e-16_ohm_m2": 277, "resistivity_times_mean_free_path_along_worst_axis_1e-16_ohm_m2": null}, "ground_state": {"method": "r²SCAN", "program": "dft", "energy_above_hull_meV_per_atom": 0, "magnetic_order": "antiferromagnetic", "kind_of_order_is_decided_in_this_method": false}, "notes_on_the_results": {"notes": ["The plasma frequency is 0.49 eV in the ab plane and 0.03 along c, with a root mean square of 0.40. On their own k-mesh, these sums have 0.040 states per eV and atom at the Fermi level.", "The resistivity times λ is 277 × 10⁻¹⁶ Ω m² in the ab plane and 34000 along c, with a harmonic mean of 414. A product of over 999 isn't given as a value, since it is only rough, and the k-mesh's noise can make it far too low.", "A plasma frequency under 0.2 eV may be mostly the k-mesh's noise.", "The remaining notes are on the crystal's structure and ground state.", "The magnetic order is undecided, since the lowest states are too close to rank with confidence.", "The ground state's Fermi level lies about 0.2 eV below a gap of about 1.7 eV, with 2 holes between them for every 32 atoms."]}, "run_times": {"this_property": ["r²SCAN single point with band energies, 11 runs (32 atoms, 864 k-points, spin-polarised): from 21 s (bands at 35 k-points) to 2.2 min (bands at 504 k-points) on 16 vCPUs, summing to 18 min.", "BoltzTraP2, band interpolation and Boltzmann transport, 5 runs (32 atoms, 14 bands): from 5 s (35 irreducible k-points) to 16 s (1,513 irreducible k-points) on 4 vCPUs (AMD EPYC), summing to 39 s.", "Together these used 4.7 vCPU-hours."]}}